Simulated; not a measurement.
{"material": "amorphous SiO₂/largely crystalline HfO₂ with an oxide layer of Hg", "family": "dipole layers between amorphous silica and largely crystalline hafnia", "design": {"dopant": "Hg", "codopant": null, "share": 50}, "added_cations_1e14_per_cm2": {"Hg": 7.26}, "method": "Learned potentials made this structure. NEP89 quenched the two films, and PET-MAD relaxed them, and then, with every mass set to 25 u, melted the middle of the stack at 5000 K, held it at 3200 K for 4.5 ps, cooled it to 1400 K in 9 ps and then to 100 K, and relaxed it. r²SCAN at 500 eV (PAW, Γ point, dipole correction) then relaxed it for up to 12 steps, towards 0.12 eV/Å. Atoms tagged 0 stayed where the potentials put them, and those tagged 2 moved as one body. The undoped stacks' and crystalline oxides' values were calculated beforehand in the DFT code, with the same PAW files. A threshold shift is the vacuum step of a blank, which is the same stack with a layer of HfO₂, less this stack's.", "check_against_measurements": "This method missed its check: for six elements, differences between mean shifts were 0.32 V off, where 0.25 was allowed and predicting no change gives 0.44. That supports a large change's direction, and not its size. The other quantities are unchecked. No measured shift was compared for Hg.", "limits": "There is no silicon channel, gate metal or fixed charge, and the layer was put at the interface by hand. The potentials have no explicit long-range electrostatics. PET-MAD's energies favour large dipoles more than r²SCAN's do, so it probably exaggerates differences between layers. The slab's free faces can set its gap. The melt's height is fixed by an assumed volume for each oxide, which the added thickness mostly repeats.", "note": "This is one small glass. Its step scatters from glass to glass by 0.6 to 1.2 V, depending on the layer, so only the mean of many is a prediction. A state's shares are as the DFT code divides it among the atoms, and another division would give other shares.", "zero_of_the_shifts": "The blank only adds HfO₂ to HfO₂, which should shift nothing, yet its vacuum step lies 0.26 ± 0.05 V from that of the stack with no layer, for an unknown cause. So the zero of these shifts is unsure by about that much, and those from the blank were mostly more negative than the measured ones.", "r2SCAN": {"vacuum_step_hafnia_less_silica_eV": -0.24, "slab_gap_eV": 0.452, "highest_filled_state_shares": {"Si": 0.02, "O": 0.79, "Hf": 0.02, "Hg": 0.17}, "lowest_empty_state_shares": {"Si": 0.02, "O": 0.5, "Hf": 0.01, "Hg": 0.47}, "threshold_shift_V": -1.178, "largest_force_left_eV_per_angstrom": 2.197, "dopants": {"Hg": {"effective_coordination_number": 2.25, "oxygen_bond_angstrom": 2.095, "share_of_its_oxygens_on_Si": 0.5, "share_of_its_oxygens_on_Hf": 0.42}}, "Si_O_Si_bridges": 44, "oxygens_on_one_Si": 8, "O_O_bonds": 0}, "structure_from_the_learned_potentials": {"cell_angstrom": [10.5, 10.5, 29.0], "elements": "Si O O Si Si Si Si O O Si Si O Si O O O O O O Si O O Si O O O O Si O Si O Si O O O O O O Si O O O Si O Si O Si Si O Si O Si Si O O Si O O O O O O O Si O Si O O O O O O O O O Hf Hf Hf O O O Hf O Hf O Hf O Hf Hf Hf O O O Hf O O Hf Hf O O Hf Hf O O O Hf O O Hf O O Hf O O O O O Hf Hf O O Hf O O Hf O O Hf Hf O O O O O O O O O O O Hf O O O Hg Hg O O Hg Hg O O O O O Hg Hg O Hg Hg", "tags": "0001100000110101011101100110010111110111010011111000110111100100101010101212122222122221221121121121212111221112112121221122122221112112112111221111111111111111", "positions_angstrom": [[0.76, 0.581, 5.898], [4.452, 4.374, 8.064], [8.65, 3.185, 6.787], [2.775, 1.735, 10.63], [0.053, 5.718, 9.629], [4.683, 7.5, 6.597], [5.706, 1.906, 5.99], [0.191, 9.733, 6.605], [2.17, 0.05, 5.246], [8.631, 1.666, 6.198], [7.964, 7.212, 10.516], [5.575, 9.564, 12.118], [9.533, 9.768, 7.747], [9.875, 5.423, 12.848], [4.379, 6.017, 5.985], [1.224, 6.623, 8.79], [1.183, 1.844, 6.823], [2.749, 8.624, 12.973], [4.554, 6.723, 13.325], [8.209, 1.827, 12.074], [5.341, 3.475, 5.726], [5.666, 10.175, 9.45], [8.334, 4.932, 12.541], [3.704, 10.429, 7.5], [3.813, 7.754, 7.953], [7.098, 1.024, 11.156], [1.87, 6.166, 13.135], [9.352, 4.511, 7.391], [2.787, 3.875, 6.087], [3.333, 6.843, 16.839], [4.206, 8.718, 5.607], [0.905, 5.017, 12.47], [10.114, 10.095, 9.239], [9.526, 6.897, 10.1], [8.296, 3.449, 11.792], [9.566, 1.075, 11.55], [7.197, 1.58, 5.448], [7.66, 8.81, 10.77], [3.318, 4.192, 9.318], [7.638, 6.153, 11.68], [8.646, 0.603, 7.44], [3.238, 3.34, 10.77], [1.56, 3.396, 7.035], [2.054, 3.38, 8.58], [2.794, 7.159, 9.167], [1.228, 1.487, 10.232], [3.064, 7.16, 13.66], [2.453, 9.368, 11.565], [2.923, 7.271, 15.316], [7.62, 7.162, 7.746], [9.89, 1.242, 5.205], [4.726, 0.668, 8.531], [6.495, 10.023, 10.88], [3.095, 0.413, 11.601], [8.622, 8.436, 7.743], [0.123, 0.35, 10.587], [7.073, 6.83, 9.217], [3.787, 1.522, 9.423], [1.269, 3.542, 12.962], [9.582, 4.357, 8.987], [0.354, 4.46, 6.756], [2.793, 8.376, 10.286], [4.675, 0.869, 5.271], [4.265, 4.461, 6.44], [0.846, 9.67, 11.471], [3.661, 10.243, 5.875], [3.356, 5.761, 9.794], [8.454, 5.859, 7.162], [0.002, 8.654, 16.26], [5.608, 1.663, 7.608], [0.889, 5.073, 10.842], [6.298, 7.531, 6.859], [7.277, 3.091, 18.084], [6.508, 1.542, 23.793], [7.535, 8.575, 19.722], [5.07, 1.541, 22.267], [6.071, 1.518, 18.628], [10.325, 5.036, 22.263], [6.182, 10.29, 21.98], [8.953, 5.035, 23.731], [3.656, 6.796, 21.788], [10.32, 1.541, 22.264], [10.01, 3.192, 18.149], [5.067, 8.542, 22.273], [3.654, 10.294, 21.785], [7.655, 10.29, 23.365], [8.914, 3.281, 21.78], [3.449, 6.854, 19.649], [7.658, 6.789, 23.365], [7.658, 3.286, 23.363], [9.989, 10.352, 18.181], [4.139, 5.506, 17.178], [3.696, 8.546, 23.745], [0.708, 4.928, 18.346], [7.5, 4.926, 19.76], [8.908, 6.791, 21.78], [3.384, 10.212, 19.65], [8.648, 10.314, 19.674], [1.256, 8.541, 23.792], [10.032, 4.942, 20.115], [2.405, 6.791, 23.37], [8.673, 3.24, 19.646], [6.191, 3.289, 21.972], [10.091, 1.532, 20.14], [5.31, 1.182, 15.534], [3.374, 3.354, 19.645], [0.941, 3.289, 21.972], [6.514, 5.037, 23.793], [0.865, 1.523, 18.417], [0.585, 4.826, 16.226], [4.134, 7.913, 17.772], [2.407, 3.289, 23.366], [2.242, 5.186, 19.784], [1.942, 6.831, 17.761], [0.934, 6.791, 21.979], [4.809, 8.513, 20.134], [0.932, 10.292, 21.979], [8.437, 6.729, 19.639], [2.403, 10.292, 23.369], [8.948, 8.541, 23.735], [6.446, 8.651, 16.158], [6.063, 8.725, 18.165], [3.698, 1.541, 23.741], [3.663, 3.287, 21.784], [6.026, 4.792, 18.168], [6.183, 6.792, 21.982], [1.261, 5.038, 23.792], [10.319, 8.542, 22.265], [5.074, 5.038, 22.268], [9.898, 6.76, 18.273], [1.978, 3.304, 18.181], [10.043, 8.623, 20.131], [8.904, 10.292, 21.778], [4.781, 5.111, 20.018], [4.81, 1.517, 20.224], [6.508, 8.54, 23.795], [2.2, 8.424, 19.884], [4.752, 10.443, 18.196], [1.256, 1.544, 23.794], [7.284, 10.447, 18.088], [0.652, 8.615, 18.408], [2.328, 1.513, 19.869], [3.702, 5.04, 23.737], [8.948, 1.536, 23.738], [7.222, 2.932, 15.082], [5.654, 5.786, 14.734], [1.974, 10.2, 18.148], [7.918, 1.537, 13.648], [3.36, 1.241, 16.025], [8.44, 8.814, 16.093], [4.741, 3.086, 18.208], [6.774, 6.736, 18.231], [7.613, 4.885, 13.933], [7.521, 1.528, 20.08], [6.45, 4.557, 16.187], [1.041, 2.977, 14.915], [0.138, 6.689, 15.614], [1.348, 1.464, 16.297], [9.536, 8.59, 13.318], [5.538, 0.016, 13.891]]}, "structure_after_r2SCAN": {"cell_angstrom": [10.5, 10.5, 29.0], "elements": "Si O O Si Si Si Si O O Si Si O Si O O O O O O Si O O Si O O O O Si O Si O Si O O O O O O Si O O O Si O Si O Si Si O Si O Si Si O O Si O O O O O O O Si O Si O O O O O O O O O Hf Hf Hf O O O Hf O Hf O Hf O Hf Hf Hf O O O Hf O O Hf Hf O O Hf Hf O O O Hf O O Hf O O Hf O O O O O Hf Hf O O Hf O O Hf O O Hf Hf O O O O O O O O O O O Hf O O O Hg Hg O O Hg Hg O O O O O Hg Hg O Hg Hg", "tags": "0001100000110101011101100110010111110111010011111000110111100100101010101212122222122221221121121121212111221112112121221122122221112112112111221111111111111111", "positions_angstrom": [[0.76, 0.581, 5.898], [4.452, 4.374, 8.064], [8.65, 3.185, 6.787], [2.781, 1.764, 10.632], [0.015, 5.717, 9.603], [4.683, 7.5, 6.597], [5.706, 1.906, 5.99], [0.191, 9.733, 6.605], [2.17, 0.05, 5.246], [8.631, 1.666, 6.198], [7.894, 7.131, 10.532], [5.295, 9.238, 12.044], [9.533, 9.768, 7.747], [9.665, 4.975, 12.61], [4.379, 6.017, 5.985], [1.172, 6.664, 8.787], [1.183, 1.844, 6.823], [2.563, 8.636, 12.962], [4.049, 6.425, 12.98], [8.094, 1.692, 12.114], [5.341, 3.475, 5.726], [5.65, 10.155, 9.458], [8.051, 4.771, 12.484], [3.704, 10.429, 7.5], [3.813, 7.754, 7.953], [6.852, 0.787, 11.528], [1.366, 6.337, 12.787], [9.352, 4.511, 7.391], [2.787, 3.875, 6.087], [2.465, 6.021, 16.299], [4.206, 8.718, 5.607], [0.759, 4.906, 12.318], [10.18, 10.03, 9.215], [9.476, 6.853, 10.159], [7.781, 3.283, 11.813], [9.396, 1.18, 11.218], [7.197, 1.58, 5.448], [7.561, 8.712, 10.852], [3.304, 4.221, 9.311], [7.467, 6.005, 11.587], [8.646, 0.603, 7.44], [3.247, 3.357, 10.758], [1.56, 3.396, 7.035], [2.054, 3.38, 8.58], [2.746, 7.186, 9.143], [1.239, 1.494, 10.22], [2.66, 7.036, 13.449], [2.388, 9.412, 11.539], [2.354, 7.024, 15.035], [7.62, 7.162, 7.746], [9.89, 1.242, 5.205], [4.726, 0.668, 8.531], [6.321, 9.836, 10.949], [3.04, 0.444, 11.646], [8.622, 8.436, 7.743], [0.087, 0.397, 10.51], [7.048, 6.808, 9.193], [3.8, 1.489, 9.457], [1.399, 3.617, 12.964], [9.582, 4.357, 8.987], [0.354, 4.46, 6.756], [2.679, 8.437, 10.254], [4.675, 0.869, 5.271], [4.265, 4.461, 6.44], [0.744, 9.784, 11.573], [3.661, 10.243, 5.875], [3.312, 5.794, 9.771], [8.454, 5.859, 7.162], [-1.135, 8.019, 15.188], [5.608, 1.663, 7.608], [0.873, 4.946, 10.709], [6.298, 7.531, 6.859], [6.286, 2.268, 17.478], [5.51, 0.712, 23.224], [6.567, 7.732, 19.246], [4.072, 0.711, 21.698], [5.08, 0.658, 17.96], [9.327, 4.206, 21.694], [5.184, 9.46, 21.412], [7.955, 4.205, 23.162], [2.658, 5.966, 21.219], [9.322, 0.71, 21.695], [9.015, 2.321, 17.55], [4.069, 7.712, 21.704], [2.656, 9.464, 21.216], [6.657, 9.459, 22.796], [7.916, 2.451, 21.211], [2.413, 5.989, 19.216], [6.66, 5.958, 22.797], [6.66, 2.456, 22.794], [9.022, 9.456, 17.55], [3.176, 4.591, 16.143], [2.699, 7.716, 23.176], [-0.294, 4.068, 17.762], [6.489, 4.075, 19.171], [7.91, 5.961, 21.212], [2.4, 9.395, 19.112], [7.679, 9.479, 19.098], [0.258, 7.711, 23.223], [9.023, 4.138, 19.487], [1.407, 5.961, 22.801], [7.653, 2.391, 19.072], [5.193, 2.459, 21.403], [9.102, 0.672, 19.529], [4.694, 0.57, 15.569], [2.383, 2.494, 19.071], [-0.056, 2.458, 21.403], [5.516, 4.207, 23.224], [-0.129, 0.66, 17.876], [-0.595, 4.033, 15.672], [3.318, 6.755, 17.473], [1.409, 2.458, 22.798], [1.227, 4.306, 19.17], [1.005, 5.989, 17.102], [-0.064, 5.96, 21.41], [3.834, 7.727, 19.599], [-0.066, 9.462, 21.41], [7.474, 5.877, 19.065], [1.405, 9.462, 22.8], [7.951, 7.711, 23.167], [5.396, 7.836, 15.662], [5.094, 7.848, 17.784], [2.7, 0.711, 23.173], [2.665, 2.457, 21.215], [5.041, 3.967, 17.571], [5.185, 5.962, 21.413], [0.263, 4.208, 23.224], [9.321, 7.711, 21.696], [4.076, 4.208, 21.7], [8.961, 6.006, 17.655], [1.006, 2.429, 17.513], [9.076, 7.794, 19.57], [7.906, 9.461, 21.21], [3.765, 4.296, 19.387], [3.806, 0.698, 19.597], [5.511, 7.71, 23.226], [1.215, 7.602, 19.316], [3.75, 9.524, 17.648], [0.258, 0.714, 23.225], [6.312, 9.561, 17.526], [-0.293, 7.754, 17.924], [1.303, 0.694, 19.291], [2.704, 4.21, 23.168], [7.95, 0.705, 23.169], [7.214, 2.652, 14.886], [5.058, 5.313, 14.339], [1.003, 9.385, 17.536], [8.468, 1.345, 13.738], [2.647, 0.458, 15.652], [7.33, 7.973, 15.415], [3.743, 2.291, 17.627], [5.864, 5.91, 17.679], [7.473, 4.97, 13.954], [6.521, 0.687, 19.448], [5.681, 3.827, 15.644], [0.654, 2.486, 14.428], [-0.923, 5.944, 15.036], [0.601, 0.693, 15.505], [10.17, 9.396, 13.802], [5.146, -0.447, 13.88]]}, "run_times": ["melt and quench of 2 cells with the learned potential PET-MAD, 64 runs (160 atoms): 2,447 to 7,797 s each on 4 vCPUs (AMD EPYC, Intel Xeon).", "r²SCAN relaxation, 121 runs (160 atoms): 114 to 1,939 s each on 16 vCPUs (AMD EPYC, Intel Xeon).", "HSE06 single point, 3 runs (160 atoms): 553 to 1,151 s each on 16 vCPUs (AMD EPYC, Intel Xeon)."]}